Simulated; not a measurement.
{"formula": "Tl2Te2O5", "space_group": "P2_1/c", "property": "refractive index and optical absorption", "method": {"name": "r²SCAN+rVV10 by independent particles, moved to HSE06's gap, without excitons, local fields, phonons or spin–orbit coupling", "program": "dft", "known_error": "In our tests on 54 crystals with direct gaps over 1.2 eV, it missed the refractive index measured below the gap by 3% on average, while Abbe numbers were about a quarter too high, and absorption near the edge was often only half the measured."}, "notes": ["Local fields would lower the index and the absorption most for light polarised perpendicular to its layers. In our tests on four layered semiconductors, that index less the one within the layers was 0.2 to 0.6 too high, so a large birefringence may be half the real one, and a small one many times too small or of the wrong sign. If p, d or f levels of Tl and Te form a band edge, spin–orbit coupling mixes them, which can brighten a weak or forbidden transition, though not one that parity forbids, and can shrink the spread between polarisations.", "The onsets share the error of HSE06's gap. In our tests on 150 semiconductors to which it gave 1 to 4 eV, HSE06 missed the measured gap by 0.3 eV on average, and was up to about 1 eV too narrow in ionic ones.", "Coordinates of k are in the reciprocal axes of the conventional cell.", "The remaining notes are on the crystal's structure and ground state.", "The gap in r²SCAN+rVV10 is typically 20 to 30% too narrow, by our tests.", "With spin–orbit coupling a gap in r²SCAN+rVV10 is usually too narrow, so it needn't be nearer the real one than the gap without."], "caution": "Some of these results are doubtful; see the notes after them.", "values": {"refractive_index_at_long_wavelengths": 2.28, "electronic_permittivity": 5.22, "refractive_index_at_589_nm": 2.39, "refractive_index_at_589_nm_by_polarisation": {"at 48° from a": 2.3, "at 22° from c": 2.4, "along b": 2.47}, "birefringence_at_long_wavelengths": 0.143, "birefringence_at_589_nm": 0.173, "abbe_number": 16, "onset_of_direct_absorption_at_1_per_μm_eV": 3.69, "onset_above_band_gap_eV": 0.29, "onset_of_direct_absorption_at_10_per_μm_eV": 3.93, "direct_absorption_at_589_nm_per_μm": 0, "efficiency_of_an_ideal_solar_cell_0.5_μm_thick_by_direct_absorption_percent": 0.7}, "structure": {"cell": {"a": 7.089, "b": 12.042, "c": 8.392, "beta": 115.87}, "sites": [["Tl", "4e", 0.009, 0.2125, 0.2773], ["Tl", "4e", 0.273, 0.5544, 0.0121], ["Te", "4e", 0.2823, 0.0297, 0.0036], ["Te", "4e", 0.4443, 0.2044, 0.7111], ["O", "4e", 0.2197, 0.173, 0.0956], ["O", "4e", 0.2272, 0.1274, 0.7376], ["O", "4e", 0.3814, 0.1548, 0.4811], ["O", "4e", 0.3764, 0.5462, 0.729], ["O", "4e", 0.4445, 0.5937, 0.4263]], "relaxed_in": "r²SCAN+rVV10", "starting_structure": "a calculated one from the Materials Project"}, "ground_state": {"method": "r²SCAN+rVV10", "program": "dft", "energy_above_hull_meV_per_atom": 0, "magnetic_order": "none"}, "notes_on_the_results": {"notes": ["Every transition is moved up by 0.60 eV, which makes the least direct gap 3.48 eV, as in HSE06. The band gap in HSE06 is 3.40 eV, and without phonons nothing is absorbed between the two.", "The transition across r²SCAN+rVV10's least direct gap, at a point near k = (0.13, 0, −0.16), is weak: its Kane energy 2|p|²/m is 0.10 eV, as a mean over polarisations. The first transition at that point whose mean Kane energy is 1 eV or more lies 0.26 eV higher.", "Some polarisation reaches 1 per μm at 3.68 eV, and at 3.89 eV all of them do, a spread of 0.21 eV. The first polarisation lies at 13° from c and the last at 11° from a, 88° apart.", "Up to 10 eV, the mean ε₂, smoothed by 0.1 eV, has a peak of 7.7 at 6.2 eV.", "Spin–orbit coupling, which is left out, narrows the least direct gap by 0.12 eV, and may move the onsets by as much.", "The remaining notes are on the crystal's structure and ground state.", "The ground state's band edges weren't searched for again with spin–orbit coupling, so its gap with that may be too wide."]}, "run_times": {"this_property": ["HSE06 single point with band energies (36 atoms, 18 k-points, bands at 9 k-points): 46 s on 32 vCPUs (AMD EPYC).", "r²SCAN+rVV10 single point with independent-particle optics (36 atoms, 32 k-points, 304 bands, k·p interpolation between the k-points): 78 s on 16 vCPUs (AMD EPYC).", "r²SCAN+rVV10 single point with independent-particle optics (36 atoms, 32 k-points, 1 k-point for the optics, 62 empty bands): 43 s on 16 vCPUs (AMD EPYC).", "Together these used 57 vCPU-minutes."]}}